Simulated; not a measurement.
{"formula": "Ni2Pd5Al", "space_group": "Pbam", "property": "altermagnetism and spin splitting", "method": {"name": "r²SCAN", "program": "dft", "known_error": "Its classing of a given order agreed with a second analysis for all 137 antiferromagnets in our tests, so it is as sure as the calculated order and structure."}, "notes": ["The remaining notes are on the crystal's structure and ground state.", "r²SCAN can give a metal moments that are too large, or that the real one lacks, and can choose the wrong order."], "structure": {"cell": {"a": 5.299, "b": 10.405, "c": 3.998}, "sites": [["Ni", "4g", 0.1901, 0.1342, 0], ["Pd", "2b", 0, 0, 0.5], ["Pd", "4g", 0.1911, 0.3895, 0], ["Pd", "4h", 0.0793, 0.7388, 0.5], ["Al", "2d", 0, 0.5, 0.5]], "relaxed_in": "r²SCAN", "starting_structure": "a calculated one from the Alexandria database"}, "values": {"is_altermagnet": false, "largest_spin_moment_within_a_sphere_μB": 1.03, "best_other_order_less_best_altermagnet_meV_per_magnetic_atom": -31}, "ground_state": {"method": "r²SCAN", "program": "dft", "energy_above_hull_meV_per_atom": 44, "magnetic_order": "antiferromagnetic"}, "notes_on_the_results": {"notes": ["In the calculated order, spins are parallel out to 3.58 Å, and opposed in all of the Ni–Ni pairs at 4.00 Å and in none at 4.31 Å. The real crystal's pattern can be another.", "It isn't an altermagnet, since a translation takes one spin's atoms to the other's, which makes the two spins' bands the same at every k-point. Of the orders that were searched, the best altermagnet lies 31 meV per Ni higher. That compares the best order of each sort on the structure and k-points of the search's rougher runs, and so leaves out what each gains by relaxing."]}}